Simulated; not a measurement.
{"property": "capture of carriers at a defect's level", "host": "4H-SiC", "formula": "SiC", "space_group": "P6_3mc", "defect": "Al on a site of Si next to a vacancy of C", "symbol": "Al_Si–v_C", "level": "(-1/-2)", "lies_on": "the hexagonal site of Si and the quasi-cubic site of C", "series": ["Capture at the levels of Al_Si–v_C in 4H-SiC", "Capture at the (-1/-2) level of Al_Si in 4H-SiC, alone and with a neighbouring defect", "Capture at the (-1/-2) level of v_C in 4H-SiC, alone and with a neighbouring defect"], "method": "Every value is calculated by DFT, and not measured, in our plane-wave PAW DFT code. Each is under its method's name: the screened hybrid HSE06; DD-r²SCAN, which is r²SCAN with a share of 1/ε∞ = 0.151 of unscreened exact exchange; the middle-range hybrid HISS; or plain r²SCAN, whose gap is too narrow. The cell has 160 sites, on r²SCAN's lattice, with a shifted 2×2×2 k-mesh and smooth cutoffs centred on 390 eV (HSE06, DD-r²SCAN, HISS and r²SCAN). Each charge's start came from a search of many sites, shapes and spins in r²SCAN and HSE06, on an earlier build. HSE06 relaxed those starts. To find two states that a downhill path joins, one charge's structure is then given the other charge and relaxed. Each method relaxed both states at those spins, and followed each along the line through the minima, with closed shells kept unpolarised. Lower electronic states were searched for at both minima's structures, and not at the other points. The points take a looser SCF tolerance than the default, which moved a test's energy by under 0.2 meV. Where the carrier leaves its orbital on the defect, the difference of the two curves is extended as a straight line. Levels have Kumagai and Oba's correction (Phys. Rev. B 89, 195205), and count from that method's own band edges. The ions beyond the cell are added, as a second vibration that a point charge displaces, to the relaxation energies, Huang–Rhys factors, light, barriers and cross-sections. Cross-sections follow Alkauskas, Yan and Van de Walle (Phys. Rev. B 90, 075202), on each method's anharmonic curves. All take HSE06's electron–phonon coupling with the bands within 26 meV of the edge, uncorrected for the cell's charge, and a point charge's Sommerfeld factor at HSE06's harmonic mean mass. That analysis is by our own code. There is no spin–orbit coupling, dispersion term, vibrational entropy or narrowing of the gap by vibrations.", "lab_check": {"result": "This kind missed most of the marks that were set before it was compared with measurements. Only its levels passed. The figures are HSE06's, mostly for Si, Ge and GaN, and no gate oxide or silicon nitride was checked.", "levels": "Passed in HSE06 and DD-r²SCAN, and missed in the other two. 55 of 57 were found, and missed by 0.13 eV on average (10% of the gap), and by up to 0.67. DD-r²SCAN's missed by 0.13, HISS's by 0.18 and r²SCAN's by 0.28. Differences within a host missed by 0.14 eV, which is 90% of their mean size, though those over 0.2 eV had the right sign in 93% of pairs. The only three in oxides (Ga₂O₃ and ZnO) were all about 0.4 eV too shallow (34 to 71% of their depth). HSE06's gaps of GaN and AlN are 8% too narrow, and the other hybrids' 5 to 16% too wide. Oxides' gaps may be further off.", "relaxation_energies": "Missed. 20 were too large by 0.17 eV on average (53% of the measured mean), as an offset and not a factor, and the other hybrids' were larger still. In GaN about 0.07 eV of that comes from how the measured ones are defined. Changes within a host were good to 28%, and those over 0.1 eV had the right sign in 96% of pairs. Ten phonon energies were 37% too low, largely as they leave out the ions beyond the cell.", "light": "Missed. All 16 energies were too low, by 0.45 eV on average (17%; DD-r²SCAN's missed by 12% and HISS's by 11%) and by up to 1.3 in ZnO, though changes over 0.2 eV within a host all had the right sign. Ten widths in GaN were within 11% on average, but their order was unreliable.", "cross_sections": "Missed badly. 30 of 44 got a value. The 16 that release under three times their relaxation energy were off by a median factor of 10, and by up to 10⁵. The other 14 were off by a median factor of about 6,000, and by up to 10¹⁰ or more, nearly all too low, as were all 7 at attractive centres.", "barriers": "Missed. The cross-sections' own had a value for only 11, which missed by 0.02 eV on average, or as much as their size. Of the 16 classical barriers on the curves, 8 were under 0.1 eV, and the rest were 0.12 to 2.3 eV. So a high barrier or a small cross-section here doesn't show that the real capture is slow."}, "known_error": "A random sample, of 69 levels of 25 defects, was repeated in HSE06 in a cell about twice as large, at one k-point. In gaps over 2 eV the levels moved by 0.3% of the gap on average, the relaxation energies by 1.5% of their mean and the barriers by 5% of theirs. In narrower gaps those were 1.3%, 7% and 27%, the last mostly in a few cases. Cross-sections typically moved under twofold, but at worst by over 10⁵ (in Ge). By the later, fuller set of those repeats, about one in nine distances between the minima, and one in seven Huang–Rhys factors, moved by 10% or more. Searching 26 crossings in all coordinates changed their barriers by about 20% of their mean, and lowered 5 by over 0.1 eV. In a small cell, VASP's HSE06 repeated 172 sums of the two relaxation energies to 0.3% of their mean in the wider gaps, and to 0.5% in the narrower. In one more it ended in another electronic state, and was 55% higher. A barrier that rests on an extended curve is rough. Searching 61 defects again, with three times the random moves, found a lower state at 7 of their 183 stable charges (4%).", "definitions": "Q is the mass-weighted distance along the straight line from the higher charge's minimum (x = 0) to the lower's (x = 1). A charge's relaxation energy is its energy at the other's structure above its own minimum. Its phonon energy is from the cell's curvature along Q about that minimum, and its Huang–Rhys factor counts the phonons in its relaxation. A barrier on the curves is the least classical energy at which the two states meet, with the carrier at its band's edge. Tunnelling or a crossing off the line can make a real activation energy far lower, and a repulsive centre's field adds to it. Marcus's is (released − λ)²/4λ, for the mean relaxation energy λ, where the two are within twofold. A capture is inverted if it releases more than the final charge's relaxation energy. Light's energies are vertical ones, between the level and that band's edge. They're given where they lie in the gap and both charges keep the carrier on the defect, and don't show that it glows. A width is at half height, for a Gaussian. It takes one vibration along the line for all those in the cell, and so is narrower than they would give wherever soft and stiff ones both take part. A cross-section is for direct capture by many phonons alone, into one final structure, and is the coefficient over √(3kT/m), with the density-of-states mass. It leaves out capture through excited or hydrogen-like states, other vibrations, Auger capture and light, so a real one can be far larger. The carrier is taken to be in its band, though many oxides trap holes by themselves. A host's atom between the sites, with an empty site beside it, has sometimes just swung aside by about 1 Å, with its bonds whole. A small v is a vacancy.", "notes_with_values_in_HSE06_unless_they_name_another_method": ["Some of these results are doubtful; see the notes after them."], "band_gap_eV": {"HSE06": 3.14, "DD-r²SCAN": 3.5, "HISS": 3.68, "r²SCAN": 2.61}, "level_above_valence_band_eV": {"HSE06": 3.04, "DD-r²SCAN": 3.11, "HISS": 3.41, "r²SCAN": 2.56}, "distance_between_the_minima_u½Å": {"HSE06": 1.91, "DD-r²SCAN": 1.91, "HISS": 2.04, "r²SCAN": 1.82}, "longest_move_of_an_atom_Å": {"HSE06": 0.22, "DD-r²SCAN": 0.23, "HISS": 0.24, "r²SCAN": 0.21}, "part_of_each_relaxation_energy_from_ions_beyond_the_cell_eV": 0.09, "states": [{"charge": -1, "net_spin_μB": 0, "structure_in_HSE06": "One Al lies on a 4-fold site of Si, with 3 C at 1.97 to 2.07 Å. A 4-fold site of C is empty, 1.74 Å from the Al.", "relaxation_energy_eV": {"HSE06": 0.56, "DD-r²SCAN": 0.57, "HISS": 0.64, "r²SCAN": 0.51}, "phonon_energy_meV": {"HSE06": 34, "DD-r²SCAN": 34, "HISS": 34, "r²SCAN": 34}, "Huang_Rhys_factor": {"HSE06": 15.0, "DD-r²SCAN": 15.0, "HISS": 17.0, "r²SCAN": 13.0}}, {"charge": -2, "net_spin_μB": 1, "structure_in_HSE06": "One Al lies 0.36 Å from a 4-fold site of Si, with 3 C at 2.05 to 2.11 Å and 1 Si at 2.65 Å. A 4-fold site of C is empty, 1.53 Å from the Al.", "relaxation_energy_eV": {"HSE06": 0.54, "DD-r²SCAN": 0.57, "HISS": 0.62, "r²SCAN": 0.51}, "phonon_energy_meV": {"HSE06": 34, "DD-r²SCAN": 35, "HISS": 35, "r²SCAN": 35}, "Huang_Rhys_factor": {"HSE06": 14.0, "DD-r²SCAN": 14.0, "HISS": 16.0, "r²SCAN": 13.0}}], "electron_capture": {"reaction": "Al_Si–v_C(-1) + e⁻ → Al_Si–v_C(-2)", "centre": "repulsive", "energy_released_eV": {"HSE06": 0.1, "DD-r²SCAN": 0.39, "HISS": 0.27, "r²SCAN": 0.05}, "barrier_on_the_curves_eV": {"HSE06": 0.09, "DD-r²SCAN": 0.02, "HISS": 0.05}, "Marcus's_barrier_eV": {"HSE06": 0.09, "DD-r²SCAN": 0.01, "HISS": 0.05, "r²SCAN": 0.1}, "absorbed_light_that_frees_the_carrier_eV": {"HSE06": 0.66, "DD-r²SCAN": 0.97, "HISS": 0.91, "r²SCAN": 0.56}, "doubts_on_the_cross_section": "With the coupling at Al_Si–v_C(-1) instead, HSE06 gives 2.4e-19 cm².", "direct_multiphonon_cross_section_at_300_K_cm²": {"HSE06": 2.2e-21, "DD-r²SCAN": 6.2e-20, "HISS": 1.5e-20, "r²SCAN": 9.7e-22}, "its_range_among_the_hybrids_in_decades": 1.4, "in_HSE06": {"coupling_eV_per_u½Å": 0.0012, "coupling_taken_at": "Al_Si–v_C(-2)", "Sommerfeld_factor_at_300_K": 0.014, "coefficient_at_300_K_cm³_per_s": 4.3e-14, "cross_section_cm²": {"150 K": 1.3e-22, "450 K": 7.5e-21}, "its_activation_energy_near_300_K_eV": 0.09}}, "hole_capture": {"reaction": "Al_Si–v_C(-2) + h⁺ → Al_Si–v_C(-1)", "centre": "attractive", "energy_released_eV": {"HSE06": 3.04, "DD-r²SCAN": 3.11, "HISS": 3.41, "r²SCAN": 2.56}, "barrier_on_the_curves_eV": {"HSE06": "not found, as too few points count", "DD-r²SCAN": "not found, as too few points count", "HISS": "not found, as too few points count", "r²SCAN": "not found, as too few points count"}, "Marcus's_barrier_eV": {"HSE06": "over 2.5", "DD-r²SCAN": "over 2.5", "HISS": "over 2.5", "r²SCAN": 2.04}, "emitted_light_eV": {"HSE06": 2.48, "DD-r²SCAN": 2.54, "HISS": 2.77, "r²SCAN": 2.04}, "its_width_at_0_K_eV": {"HSE06": 0.37, "DD-r²SCAN": 0.38, "HISS": 0.39, "r²SCAN": 0.36}, "no_cross_section": "The curves give none."}, "agreement_between_methods": {"the_level_lies": {"in the gap's upper half": "HSE06, DD-r²SCAN, HISS and r²SCAN"}, "the_electron's_capture_is": {"not inverted": "HSE06, DD-r²SCAN, HISS and r²SCAN"}, "the_hole's_capture_is": {"inverted": "HSE06, DD-r²SCAN, HISS and r²SCAN"}, "range_of_λ_among_the_hybrids_as_percent_of_its_mean": 14}, "atoms_in_HSE06": {"orbital_that_takes_the_carrier": "By Löwdin's projections at x = 0.5 and one k-point, which can make like atoms differ, it has 26% on Si2 (mostly p), 26% on Si1 (mostly p) and 5% on C4 (mostly p), and 7% on the half of the atoms that is furthest from the defect.", "bonds_and_near_distances_that_change_most_Å_from_-1_to_-2": ["Si1–Al1 2.991 → 2.741", "Si2–Al1 2.990 → 2.742", "Si2–Si1 2.752 → 2.943", "Si3–Al1 2.759 → 2.646", "C1–Al1 1.971 → 2.048", "C2–Al1 1.971 → 2.048", "Si5–C5 1.934 → 1.870", "C4–Si4 1.934 → 1.870", "Si2–C6 1.882 → 1.927"], "shortest_distances_between_a_vacancy's_neighbours_Å": ["Si–Al 2.76 → 2.65 (3.08 in the perfect crystal)", "Si–Si 2.75 → 2.94 (3.08 in the perfect crystal)", "Si–Al 2.99 → 2.74 (3.08 in the perfect crystal)", "Si–Al 2.99 → 2.74 (3.08 in the perfect crystal)", "Si–Si 3.15 → 3.10 (3.08 in the perfect crystal)", "Si–Si 3.15 → 3.10 (3.08 in the perfect crystal)"], "columns": "atom | place at x = 0, in Å from the defect's middle | move to x = 1, in Å | moments at x = 0 and 1, in μB | Bader charges likewise", "nearest_atoms": ["Al1 | 0.73 0.42 0.23 | -0.19 -0.11 0.00 | 0.00 0.10 | 2.24 2.27", "Si1 | -0.87 -2.09 0.51 | 0.15 -0.02 -0.03 | 0.00 0.21 | 2.02 1.76", "Si2 | -2.25 0.29 0.51 | 0.05 0.14 -0.03 | 0.00 0.21 | 2.02 1.76", "Si3 | -0.57 -0.33 -2.09 | -0.03 -0.01 0.01 | 0.00 0.05 | 1.54 1.50", "C1 | 2.41 -0.47 -0.28 | -0.05 -0.01 0.01 | 0.00 0.02 | -2.91 -2.89", "C2 | 0.80 2.33 -0.28 | -0.03 -0.04 0.01 | 0.00 0.02 | -2.91 -2.89", "C3 | 0.76 0.44 2.30 | 0.00 0.00 0.02 | 0.00 0.01 | -2.87 -2.87", "C4 | 0.74 -2.99 -0.21 | 0.06 -0.10 -0.01 | 0.00 0.06 | -2.77 -2.84", "C5 | -2.22 2.14 -0.21 | -0.05 0.10 -0.01 | 0.00 0.06 | -2.77 -2.84", "C6 | -3.82 -0.45 -0.22 | 0.04 0.03 0.00 | 0.00 0.01 | -2.85 -2.84", "Si4 | 0.79 -4.82 0.40 | 0.02 -0.03 0.00 | 0.00 0.03 | 2.81 2.85", "Si5 | -3.78 3.10 0.40 | -0.01 0.03 0.00 | 0.00 0.03 | 2.81 2.85"]}, "curves_in_HSE06": {"columns": "x | Q in u½Å | the cell's energy in eV above its own minimum, of Al_Si–v_C(-1) | of Al_Si–v_C(-2). Brackets mark a point that the curve leaves out, as one charge's electrons are changing their state there or before it, and a dash one that wasn't obtained.", "points": ["-2.13 | -4.06 | 2.606 | –", "-1.58 | -3.03 | 1.409 | –", "-1.06 | -2.03 | 0.615 | (1.431)", "-0.54 | -1.03 | 0.151 | (0.948)", "0.00 | 0.00 | 0.000 | 0.450", "0.25 | 0.48 | 0.030 | 0.262", "0.50 | 0.96 | 0.120 | 0.120", "0.75 | 1.43 | 0.266 | 0.031", "1.00 | 1.91 | 0.469 | 0.000", "1.54 | 2.93 | 1.104 | 0.160", "2.02 | 3.86 | (1.810) | (0.576)", "2.94 | 5.62 | – | (2.063)", "3.14 | 6.00 | – | (2.602)"]}, "host_crystal": {"primitive_cell_Å": ["3.0779 0.0000 0.0000", "-1.5390 2.6655 0.0000", "0.0000 0.0000 10.0772"], "supercell_matrix": [[0, 4, 0], [2, -1, -1], [-5, -2, 0]], "nearest_image_Å": 12.3, "means_over_directions_in_r²SCAN": {"optical_permittivity": 6.64, "static_permittivity": 10.0, "mean_longitudinal_optical_phonon_meV": 121}, "masses_of_one_band_and_valley_in_HSE06": {"electron": {"density_of_states": 0.35, "harmonic_mean": 0.34}, "hole": {"density_of_states": 1.6, "harmonic_mean": 0.68}}}, "notes_on_the_results": {"notes_with_values_in_HSE06_unless_they_name_another_method": ["This Al_Si–v_C(-1) lies 0.02 eV above the lowest that was found at that charge, which lies on the hexagonal site of C and the quasi-cubic site of Si. The level between the two charges' lowest states, which needs a change of site, is at 3.06 eV from the valence band's edge.", "In the search for starts Al_Si–v_C(-1) had another spin within 0.1 eV, so its spin is undecided.", "At the other charge's structure Al_Si–v_C(-1) has a lower electronic state than the one whose values are given: by 0.08 eV in HSE06 (net spin 0 μB), 0.20 eV in DD-r²SCAN (net spin 2 μB), 0.14 eV in HISS (net spin 2 μB) and 0.15 eV in r²SCAN (net spin 2 μB)."]}, "run_times": ["HSE06 relaxation and search for lower electronic states in our DFT code, 3 runs (159 atoms): 20 to 26 s each on one H100.", "HSE06 in our DFT code: both charges' relaxations, the points of both curves, and the searches for lower electronic states (159 atoms): 201 s on one H100.", "HSE06 relaxation of the perfect supercell, and band edges in the primitive cell, in our DFT code (160 atoms): 12 s on one H200.", "HSE06 electron–phonon couplings with the band edges in our DFT code (159 atoms): 105 s on one H100.", "DD-r²SCAN in our DFT code: both charges' relaxations, the points of both curves, and the searches for lower electronic states (159 atoms): 246 s on one H100.", "DD-r²SCAN relaxation of the perfect supercell, and band edges in the primitive cell, in our DFT code (160 atoms): 15 s on one H100.", "HISS in our DFT code: both charges' relaxations, the points of both curves, and the searches for lower electronic states (159 atoms): 253 s on one H100.", "HISS relaxation of the perfect supercell, and band edges in the primitive cell, in our DFT code (160 atoms): 33 s on one H200.", "r²SCAN in our DFT code: both charges' relaxations, the points of both curves, and the searches for lower electronic states (159 atoms): 972 s on 32 vCPUs (AMD EPYC 9755).", "r²SCAN relaxation of the perfect supercell, and band edges in the primitive cell, in our DFT code (160 atoms): 17 s on 32 vCPUs (AMD EPYC)."]}